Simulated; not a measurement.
{"formula": "Ca2CuIrO6", "space_group": "P-1", "property": "Bader charges", "method": {"name": "r²SCAN+U (U = 3 eV on Cu), with Bader's analysis of the density", "program": "our DFT code", "known_error": "In our tests on over 100 crystals, our DFT code's and VASP's mean charges of an element differed by 0.01 e in the median, and by about 0.3 e at most, in perchlorates, where our DFT code's match a calculation with all the electrons."}, "notes": ["A Bader charge is not an oxidation state: in a salt it's usually smaller, and in an alloy it also counts how the atoms share the space.", "Our own script averages the atoms' charges, and gives any maximum of the density on a bond between two like atoms of a non-metal or metalloid to those atoms.", "The values leave out spin–orbit coupling.", "The remaining notes are on the crystal's structure and ground state.", "With spin–orbit coupling a gap in r²SCAN+U is usually too narrow, so it needn't be nearer the real one than the gap without.", "The magnetic orders were compared without spin–orbit coupling, which is strong on Ir, and can change which is lowest.", "r²SCAN+U can choose the wrong magnetic order, or give one to a crystal that really has none.", "Where Cu is beyond divalent, the gap and the moments can be false: r²SCAN with a U gave both to LaCuO₃, whose films are paramagnetic metals (Wang et al., arXiv:2504.07369, 2025).", "With a U, an order of the d orbitals can distort a crystal far more than it really does."], "caution": "The crystal's structure or ground state is in some doubt; see the notes after the results.", "values": {"mean_charges_e": {"Ca": 1.61, "Cu": 1.24, "Ir": 2.23, "O": -1.12}, "mean_basin_volumes_Å3": {"Ca": 11.2, "Cu": 9.1, "Ir": 10.5, "O": 12.2}}, "structure": {"cell": {"a": 5.459, "b": 5.732, "c": 7.419, "alpha": 90.16, "beta": 90.24, "gamma": 95.73}, "sites": [["Ca", "2i", 0.0005, 0.5667, 0.7518], ["Ca", "2i", 0.478, 0.9345, 0.2504], ["Cu", "1a", 0, 0, 0], ["Cu", "1h", 0.5, 0.5, 0.5], ["Ir", "1b", 0, 0, 0.5], ["Ir", "1e", 0.5, 0.5, 0], ["O", "2i", 0.1029, 0.9688, 0.7494], ["O", "2i", 0.1599, 0.7263, 0.4456], ["O", "2i", 0.2214, 0.6703, 0.0438], ["O", "2i", 0.3058, 0.1913, 0.4494], ["O", "2i", 0.31, 0.2038, 0.0542], ["O", "2i", 0.4008, 0.459, 0.7501]], "relaxed_in": "r²SCAN+U (U = 3 eV on Cu)", "starting_structure": "a calculated one from the Materials Project"}, "ground_state": {"method": "r²SCAN+U", "program": "our DFT code", "energy_above_hull_meV_per_atom": 0, "magnetic_order": "antiferromagnetic"}, "notes_on_the_results": {"notes": ["The remaining notes are on the crystal's structure and ground state.", "The crystal's relaxation began in space group P2_1/c with 20 atoms in the primitive cell, and didn't keep that symmetry.", "The ground state's band edges weren't searched for again with spin–orbit coupling, so its gap with that may be too wide.", "The crystal has moments on Ir, which has no U, and in our tests on such compounds the gap in r²SCAN+U was typically a third of HSE06's."]}, "run_times": {"this_property": ["Our DFT code, r²SCAN+U single point with Bader charges (40 atoms, 96 k-points, spin-polarised): 98 s on 16 vCPUs (AMD EPYC)."]}}